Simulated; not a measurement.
{"formula": "Mg5PdCu4", "space_group": "P4/mmm", "property": "orbital make-up of the electronic states", "method": {"name": "r²SCAN, with Löwdin's projections of the states", "program": "our DFT code", "known_error": "In our tests on 61 crystals, our DFT code and VASP agreed within 0.05 eV on a centre and 1 point on a share nine times in ten, but another choice of orbitals often changes a share by 10 to 60% of itself, and typically moves a centre by 0.1 eV, or by 0.3 for an early metal's d and 0.7 for a metal's p."}, "notes": ["Our DFT code projects the states on free atoms' orbitals, made orthogonal by Löwdin's method, and our own script averages over energy, so counts and shares are approximate.", "A shell's centre is the mean energy of the middle 80% of its filled states, over all its element's atoms, and its marks are the means around their 10% and 90% points. Its count includes its share of the bonds, so a formally empty shell has one too.", "Energies are from the Fermi level, and states are counted down to −12 eV. A shell may have gaps between its marks, so its centre is a mean and needn't be a level. Weight in a distant band can pull a mark far out, and the centre too.", "Densities of states are of both spins, and are converged to about 5%, except beside narrow peaks and in dips. Those at the Fermi level are averaged over about 0.1 eV, so beside a steep edge they take in its tail."], "caution": "Some of these results are doubtful; see the notes after them.", "structure": {"cell": {"a": 3.133, "c": 15.601}, "sites": [["Mg", "1a", 0, 0, 0], ["Mg", "2g", 0, 0, 0.199], ["Mg", "2g", 0, 0, 0.399], ["Pd", "1d", 0.5, 0.5, 0.5], ["Cu", "2h", 0.5, 0.5, 0.0993], ["Cu", "2h", 0.5, 0.5, 0.2981]], "relaxed_in": "r²SCAN", "starting_structure": "a calculated one from the Alexandria database"}, "values": {"filled_shells": {"Pd 4d": {"electrons_per_atom": 9.7, "centre_eV": -3.23, "lower_mark_eV": -4.4, "upper_mark_eV": -2.2}, "Cu 3d": {"electrons_per_atom": 9.9, "centre_eV": -3.15, "lower_mark_eV": -3.8, "upper_mark_eV": -2.6}}, "states_at_the_fermi_level_per_eV_per_atom": 0.31, "mean_states_per_eV_per_atom_in_ranges_from_the_fermi_level": {"−1.5 to 0 eV": 0.33, "−0.3 to 0 eV": 0.33, "0 to 0.3 eV": 0.29, "0 to 1.5 eV": 0.26}, "shares_at_the_fermi_level_percent": {"Cu 3d": 8, "Pd 4d": 6, "the rest": 87}, "states_at_the_fermi_level_per_eV_per_atom_of_its_element": {"Pd 4d": 0.17, "Cu 3d": 0.058}}, "ground_state": {"method": "r²SCAN", "program": "our DFT code", "energy_above_hull_meV_per_atom": 52, "magnetic_order": "none"}, "notes_on_the_results": {"notes": ["Within 1.5 eV of the Fermi level the density of states, per eV and atom and averaged over about 0.1 eV, is highest (0.36) at the lower end of that range. Within 1.5 eV of the Fermi level it is lowest (0.23) at +1.15 eV.", "The rest of the states lies in shells that aren't named, such as most elements' outer s, or in no orbital, as between the atoms. At the Fermi level it is so large that the named shells are a poor description. Most metals' empty p shells aren't projected on, so their neighbours' counts and shares take in part of that weight."]}, "run_times": {"this_property": ["Our DFT code, r²SCAN single point with density of states (10 atoms, 363 k-points, 2,205-point k-mesh for the density of states): 14 s on 16 vCPUs (AMD EPYC)."]}}